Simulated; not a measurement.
{"formula": "Ba2Mg(BO3)2", "space_group": "R-3m", "property": "orbital make-up of the electronic states", "method": {"name": "r²SCAN, with Löwdin's projections of the states", "program": "our DFT code", "known_error": "In our tests on 61 crystals, our DFT code and VASP agreed within 0.05 eV on a centre and 1 point on a share nine times in ten, but another choice of orbitals often changes a share by 10 to 60% of itself, and typically moves a centre by 0.1 eV, or by 0.3 for an early metal's d and 0.7 for a metal's p."}, "notes": ["Our DFT code projects the states on free atoms' orbitals, made orthogonal by Löwdin's method, and our own script averages over energy, so counts and shares are approximate.", "A shell's centre is the mean energy of the middle 80% of its filled states, over all its element's atoms, and its marks are the means around their 10% and 90% points. Its count includes its share of the bonds, so a formally empty shell has one too.", "What a shell has below the lowest energy that is counted, as in the 2s bands of N, O and F, is left out, so its count can be short.", "Energies are from the valence-band top, and states are counted down to −12 eV, or −17 for Ba 5p. A shell may have gaps between its marks, so its centre is a mean and needn't be a level. Weight in a distant band can pull a mark far out, and the centre too.", "The shares of the highest filled and the lowest empty state are means over any states that are degenerate with them. Those within 0.3 eV can differ, since a flatter band nearby can outweigh that state.", "The rest of the states lies in shells that aren't named, such as most elements' outer s, or in no orbital, as between the atoms. Most metals' empty p shells aren't projected on, so their neighbours' counts and shares take in part of that weight.", "The empty d shell of Ba is projected on for the shares, and not for the counts.", "The d shell of Ba is wide enough to take in part of the neighbours' states, so its weight in the filled states can be too high.", "These states are calculated without spin–orbit coupling, which would split Ba 5p.", "The remaining notes are on the crystal's structure and ground state.", "The gap in r²SCAN is typically 20 to 30% too narrow, by our tests."], "values": {"filled_shells": {"Ba 5p": {"electrons_per_atom": 5.9, "centre_eV": -10.67, "lower_mark_eV": -11.1, "upper_mark_eV": -9.1}, "B 2p": {"electrons_per_atom": 1.1, "centre_eV": -4.17, "lower_mark_eV": -6.1, "upper_mark_eV": -3.0}, "O 2p": {"electrons_per_atom": 5.2, "centre_eV": -2.51, "lower_mark_eV": -5.5, "upper_mark_eV": -0.7}}, "shares_within_0.3_eV_of_the_valence_band_top_percent": {"O 2p": 96, "Ba 5d": 2, "the rest": 2}, "shares_within_0.3_eV_of_the_conduction_band_bottom_percent": {"Ba 5d": 68, "B 2p": 7, "O 2p": 4, "the rest": 22}, "shares_of_the_highest_filled_state_percent": {"O 2p": 99, "the rest": 1}, "shares_of_the_lowest_empty_state_percent": {"Ba 5d": 74, "B 2p": 9, "O 2p": 3, "the rest": 14}}, "structure": {"cell": {"a": 5.352, "c": 16.565}, "sites": [["Ba", "6c", 0, 0, 0.2238], ["Mg", "3a", 0, 0, 0], ["B", "6c", 0, 0, 0.4101], ["O", "18h", 0.1495, 0.8505, 0.5908]], "relaxed_in": "r²SCAN", "starting_structure": "a measured one from the Crystallography Open Database"}, "ground_state": {"method": "r²SCAN", "program": "our DFT code", "energy_above_hull_meV_per_atom": 0, "magnetic_order": "none"}, "notes_on_the_results": {"notes": ["The highest energy at which Ba 5p holds most of the states is −10.02 eV, and the next band begins 3.10 eV above that."]}, "run_times": {"this_property": ["Our DFT code, r²SCAN single point with density of states, 2 runs (11 atoms, 6×6×6 k-mesh, 13×13×13 k-mesh for the density of states): 14 to 23 s each on 16 vCPUs (Intel Xeon).", "Of these, the runs added for the analysis of the shells used 3.7 vCPU-minutes.", "Of these, the runs added for the analysis of the band edges used 6.1 vCPU-minutes."]}}